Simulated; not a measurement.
{"formula": "NiPtAl2", "space_group": "P4/mmm", "property": "relaxed structure and formation energy", "method": {"name": "r²SCAN", "program": "our DFT code", "known_error": "On alloys and other crystals with few anions or none in our tests, it missed measured formation enthalpies by 0.05 eV per atom and volumes by 1.5% on average. Its competing phases and elements may have used any of our builds. Put on one zero, their energies agreed within 0.13 meV per atom in nine of ten, but about one magnetic run in fifty ended in another state."}, "notes": ["A learned potential took the relaxation's first steps, and DFT finished it. No distortion of lower symmetry was looked for, except any that an order of spins or orbitals brings, so the crystal may be unstable against one.", "The values with spin–orbit coupling rest on a further run, with no atom moved. All the others leave it out. In our tests on six compounds, our DFT code and VASP differed by 0.01 eV per atom on average in the coupling's effect on the formation energy.", "The hull is built from a list of measured and predicted phases of these elements, in the same method. Most of those were relaxed by a learned potential and then loosely by DFT, which in a few left the potential's cell as it was.", "In our tests the cohesive energies of 22 transition metals missed by 0.4 eV per atom on average, and a compound carries its elements' errors in proportion.", "The states at the Fermi level are averaged over about 0.1 eV.", "The formation energy is relative to ferromagnetic fcc Ni, fcc Pt and fcc Al.", "The relaxed crystal is itself among the listed phases, one from the Materials Project."], "caution": "Some of these results are doubtful; see the notes after them.", "values": {"formation_energy_eV_per_atom": -0.829, "energy_above_hull_meV_per_atom": 64, "cohesive_energy_eV_per_atom": 5.21, "band_gap_eV": 0.0, "states_at_fermi_level_per_eV_per_atom": 0.36, "unenhanced_sommerfeld_coefficient_mJ_per_K2_per_mol_of_atoms": 0.84, "density_g_per_cm3": 9.77, "volume_Å3_per_atom": 13.07, "magnetic_order": "none", "formation_energy_with_spin_orbit_eV_per_atom": -0.812, "band_gap_with_spin_orbit_eV": 0.0, "states_at_fermi_level_with_spin_orbit_per_eV_per_atom": 0.36, "dimensions_of_bonding": 3, "is_polar": false, "nearest_neighbours_Å": {"Ni–Al": 2.5, "Pt–Al": 2.64}, "neighbours": {"Ni": "8 Al at 2.50 Å, 2 Pt at 2.97 Å and 4 Ni at 2.97 Å", "Pt": "8 Al at 2.64 Å, 2 Ni at 2.97 Å and 4 Pt at 2.97 Å", "Al": "4 Ni at 2.50 Å, 4 Pt at 2.64 Å and 5 Al (1 at 2.73 and 4 at 2.97 Å)"}, "lowest_mixture_of_other_formulas": [{"formula": "NiAl", "space_group": "Pm-3m", "share_of_atoms": 0.5, "formation_energy_eV_per_atom": -0.676, "structure_is_from": "the Materials Project"}, {"formula": "PtAl", "space_group": "P2_13", "share_of_atoms": 0.5, "formation_energy_eV_per_atom": -1.11, "structure_is_from": "the Materials Project"}], "energy_above_that_mixture_meV_per_atom": 64}, "structure": {"cell": {"a": 2.968, "c": 5.935}, "sites": [["Ni", "1a", 0, 0, 0], ["Pt", "1b", 0, 0, 0.5], ["Al", "2h", 0.5, 0.5, 0.2302]], "relaxed_in": "r²SCAN", "before_relaxation": {"source": "a calculated one from the Materials Project", "space_group": "P4/mmm", "cell": {"a": 2.999, "c": 5.983}, "sites": [["Ni", "1a", 0, 0, 0], ["Pt", "1b", 0, 0, 0.5], ["Al", "2h", 0.5, 0.5, 0.2302]]}}, "notes_on_the_results": {"notes": ["Another structure of this formula, one from Alexandria in space group Fm-3m, lies 25 meV per atom below the crystal. That structure has a formation energy of −0.854 eV per atom and 13.2 Å³ per atom, and is listed with 4 atoms in its primitive cell. On its own mesh of k-points, that structure's gap is zero in r²SCAN.", "No lower state came from starting with parallel or opposed spins."]}, "run_times": {"relaxation_and_ground_state": ["The learned potential PET-OMat, first guess at the structure, which DFT may not use (4 atoms): 7 s on 4 vCPUs (Intel Xeon).", "Our DFT code, r²SCAN single point, 9 runs: from 3 s (4 atoms, 192 k-points, spin-polarised) to 14 s (4 atoms, 576 k-points, spin-polarised, light settings) on 4 vCPUs, summing to 72 s.", "Our DFT code, r²SCAN relaxation, 2 runs (4 atoms): 8 s (810 k-points, 5 steps) and 16 s (3,872 k-points, 6 steps) on 4 vCPUs.", "Our DFT code, r²SCAN single point with band energies (4 atoms, 800 k-points, bands at 364 k-points): 13 s on 4 vCPUs (Intel Xeon Platinum 8124M).", "Our DFT code, r²SCAN single point with density of states (4 atoms, 2,744 k-points): 8 s on 16 vCPUs (AMD EPYC).", "Our DFT code, r²SCAN+SOC single point with density of states (4 atoms, 2,744 k-points): 10 s on 16 vCPUs (AMD EPYC).", "Together these used 13 vCPU-minutes."]}}